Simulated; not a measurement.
{"step": "SiIOH* → SiOH* + I*", "face": "tetragonal MoSi₂(112)", "about": "Part of a network of reactions for the thermal atomic layer deposition of MoSi2 on itself. The slab was cut from the crystal at rev-vdW-DF2's lattice (a = 3.215, c = 7.867 Å), and is 8.3 Å thick, with its lowest 57% of atoms held and Si outermost. In rev-vdW-DF2 it had the lowest surface energy of 19 endings of 9 low-index faces that aren't polar, each in its smallest cell, at chemical potentials midway between those of the film's equilibria with its two neighbouring solids. In rev-vdW-DF2's tests of this slab with Cl, CO and an adatom, a finer k-mesh than the energies' moved an energy of adsorption by up to 0.02 eV (1.8%), a wider cell (where the site was the same) by 0.03 eV (2.3%), and more held layers by 0.09 eV (7.4%), where the percentages are of those energies' mean size. Its outer atoms shift off their symmetric places, in patterns that lie within 0.02 eV a cell of one another. The film is taken to be this form of the crystal, though it may grow in another, or be amorphous.", "method": "Plane-wave PAW DFT in our DFT code. rev-vdW-DF2 made the structures and vibrations, from starts that learned potentials proposed, and r²SCAN+rVV10, optB88-vdW and RPBE are single points on those structures. optB88-vdW is close kin to rev-vdW-DF2, so their agreement shows little, and RPBE has no dispersion, so it binds large fragments too weakly. A star marks what is adsorbed. Each fragment is alone in its cell on a clean face, where a film that grows is crowded and rough. Energies are electronic, with no zero-point energy unless they say so. The slab is Mo24Si60, with its lowest 48 atoms held, in a cell of 1.24 nm² by 25 Å, with a dipole correction. Its k-mesh is 2×2 shifted for structures and 3×3 for energies, which are extrapolated from a Gaussian smearing of 0.2 eV. Each energy had a search for lower electronic states. rev-vdW-DF2's also tested for a magnet, and the other methods have spin only where it found one. Wavenumbers are with the slab held still, so by the reduced mass the stretch of a bond to one of its atoms is too low, by up to about half where that atom is much the lighter. Reactants and products are each at their lowest found, and apart, from runs that aren't among those timed here. Atoms count as bonded within 1.22 times the sum of their covalent radii plus 0.1 Å, and hollows of different stacking aren't told apart.", "search": "The learned potential PET-MAD began 18 scans and 40 guesses with the bonds half made, and refined the lowest, which it also tried at 24 other places. Another learned potential climbed from 32 copies of the lowest tops. DFT tried 4 of the lowest paths, and a lower one may exist. Moves between sites and conformers are taken to be faster than the step. One calculator jumped between all these structures, which is the likely cause of any warning on its trajectory's energy.", "known_errors": ["Against 15 barriers of small molecules on Ru, Rh, Ir and NiAl, derived from measurements (three are those of functionals that match molecular beams, one of them RPBE), the mean absolute error was 0.41 eV (46% of the mean size) in rev-vdW-DF2, 0.50 (55%) in r²SCAN+rVV10, 0.35 (39%) in optB88-vdW and 0.16 (18%) in RPBE. On average rev-vdW-DF2 put the 7 from the gas 0.56 eV (77%) too low, the 5 splittings on the surface 0.29 eV (31%) too low and the 3 recombinations 0.28 eV (22%) too high. In rev-vdW-DF2, 29 differences between them of over 0.2 eV (0.87 on average) were 58% off, and 86% had the right sign. So rev-vdW-DF2 missed our pass mark (0.2 eV and 25%, with differences under 50% off and 85% right in sign). RPBE met it. Trends between faces are barely tested. No measured case had a halogen, a precursor or a large ligand, or was on Mo or a silicide.", "A random 162 steps were searched again on PET-MAD alone, about three times as hard and from another seed. In rev-vdW-DF2 its top was over 0.1 eV lower (about 14% of a typical barrier) in 24, and that much higher in 11. Only 10 of the lower ones were converged saddles that lead to the products, and those were at most 0.5 eV lower.", "As a test of the program alone, VASP made r²SCAN+rVV10 single points on the same structures for 1099 steps of smaller fragments without spin. Its barriers differed from our DFT code's by a mean 0.004 eV (0.6% of their mean size), and by at most 0.03."], "outcome": "The top is a saddle that was converged on DFT's forces, with a negative curvature along its mode. DFT relaxations from its two sides gave the structures before and after it. Those could stop at 0.05 eV/Å, so either may be a shelf and no true minimum.", "top_above_the_reactants_eV": {"rev-vdW-DF2": 0.09, "r²SCAN+rVV10": 0.13, "optB88-vdW": 0.11, "RPBE": 0.12, "range": "0.04 eV, 36% of their mean size (0.04 eV without RPBE)"}, "reaction_energy_eV": {"rev-vdW-DF2": -0.24, "r²SCAN+rVV10": -0.32, "optB88-vdW": -0.15, "RPBE": -0.33, "range": "0.18 eV, 69% of their mean size (0.17 eV without RPBE)", "signs": "agree"}, "rates": {"about": "By transition-state theory, at kT/h over the highest in free energy of the top and the two sides, with no tunnelling, diffusion or count of equivalent paths. Where two fragments meet, a constant is per site, and is to be multiplied by both coverages. The adsorbate's atoms vibrate harmonically on a rigid slab, with imaginary modes and those under 50 cm⁻¹ raised to that, which understates the entropy of what is loosely bound.", "°C": [200, 300, 400], "forward": {"rev-vdW-DF2_zero_point_change_to_the_top_eV": -0.02, "rev-vdW-DF2_prefactor_over_the_top_at_300_°C_per_s": "2.4e+12", "log10_rate_constant_per_s": {"rev-vdW-DF2": [11.6, 11.7, 11.8], "r²SCAN+rVV10": [11.1, 11.4, 11.5], "optB88-vdW": [11.3, 11.5, 11.7], "RPBE": [11.3, 11.5, 11.6], "range": [0.5, 0.3, 0.3], "range_without_RPBE": [0.5, 0.3, 0.3]}}, "backward": {"rev-vdW-DF2_zero_point_change_to_the_top_eV": 0.0, "rev-vdW-DF2_prefactor_over_the_top_at_300_°C_per_s": "1.5e+12", "log10_rate_constant_per_s": {"rev-vdW-DF2": [8.6, 9.2, 9.6], "r²SCAN+rVV10": [7.3, 8.1, 8.7], "optB88-vdW": [9.3, 9.8, 10.1], "RPBE": [7.3, 8.2, 8.8], "range": [2.0, 1.7, 1.4], "range_without_RPBE": [2.0, 1.7, 1.4]}}}, "in_rev-vdW-DF2": {"apart": {"SiIOH*": "Si to 1 Mo and 1 Si", "I*": "I to 1 Si", "SiOH*": "Si to 1 Mo and 4 Si"}, "along_the_path": {"before": {"eV_against_the_top_on_the_structures_mesh": -0.08, "parting_Si3–I4_Å": 2.55, "bonded": "Si to 1 Mo and 1 Si"}, "top": {"eV_against_the_top_on_the_structures_mesh": 0.0, "parting_Si3–I4_Å": 2.73, "bonded": "Si to 1 Mo and 2 Si; I to 1 Si"}, "after": {"eV_against_the_top_on_the_structures_mesh": -0.47, "parting_Si3–I4_Å": 3.99, "bonded": "Si to 1 Mo and 2 Si; I to 1 Si"}}, "at_the_top": {"bonds_to_the_slab_Å": {"Si3–Si(s)": [2.37, 2.74], "Si3–Mo(s)": [2.48], "I4–Si(s)": [2.93]}, "own_bonds_Å": {"O1–H2": 0.97, "O1–Si3": 1.67, "Si3–I4": 2.73}, "bader_charge_e": -0.21, "bader_charges_e": {"O1": -1.38, "H2": 0.57, "Si3": 1.0, "I4": -0.4}, "work_function_eV": {"clean": 4.58, "with_it": 4.4}, "d_band_centre_of_the_bonded_atoms_when_clean_eV": -0.28, "largest_move_of_a_slab_atom_Å": 0.44, "wavenumbers_cm-1": "8i 42 74 105 168 177 235 267 287 769 855 3695", "structure_Å": "O1 0.00 0.00 2.27; H2 0.05 -0.19 3.22; Si3 1.06 -0.83 1.28; I4 0.94 -3.17 2.66; Mo(s) 0.92 -1.37 -1.14; Si(s) 0.12 1.00 -0.52; Si(s) 3.04 0.00 0.29; Si(s) -0.29 -3.24 0.00"}}, "doubts": ["Some of these results are doubtful; see the notes after them."], "notes_on_the_results": {"doubts": ["SiOH* moves distant atoms of the slab by up to 0.43 Å, so its energy may include a change of the face itself."]}, "run_times": ["a search for a fragment's poses with the learned potential PET-MAD (88 atoms): 526 s on 16 vCPUs (AMD EPYC).", "a search for a step's saddles with the learned potential PET-MAD (88 atoms): 1,708 s on 16 vCPUs (Intel Xeon).", "rev-vdW-DF2 search for a saddle and its ends in our DFT code, with the learned potential PET-MAD choosing the steps, 2 runs (88 atoms): 384 to 1,515 s each on 16 vCPUs (AMD EPYC, Intel Xeon).", "rev-vdW-DF2 relaxation of a slab in our DFT code (84 atoms): 23 s on 16 vCPUs (AMD EPYC).", "rev-vdW-DF2 single point on a slab in our DFT code, with a search for lower electronic states, 3 runs (84 to 88 atoms): 16 to 346 s each on 16 vCPUs (AMD EPYC).", "r²SCAN+rVV10 single point on a slab in our DFT code, with a search for lower electronic states, 2 runs (84 to 88 atoms): 92 to 147 s each on 16 vCPUs (AMD EPYC).", "optB88-vdW single point on a slab in our DFT code, with a search for lower electronic states, 2 runs (84 to 88 atoms): 29 to 63 s each on 16 vCPUs (AMD EPYC, Intel Xeon).", "RPBE single point on a slab in our DFT code, with a search for lower electronic states, 2 runs (84 to 88 atoms): 41 to 106 s each on 16 vCPUs (AMD EPYC, Intel Xeon).", "searches for saddles and their ends with a learned potential, and not DFT (88 atoms): 11 s on one shared H100.", "rev-vdW-DF2 force constants of an adsorbate by finite differences in our DFT code (88 atoms): 652 s on 16 vCPUs (Intel Xeon)."]}